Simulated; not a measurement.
{"formula": "Na6CoS4", "space_group": "P6_3mc", "property": "Bader charges", "method": {"name": "r²SCAN, with Bader's analysis of the density", "program": "our DFT code", "known_error": "In our tests on over 100 crystals, our DFT code's and VASP's mean charges of an element differed by 0.01 e in the median, and by about 0.3 e at most, in perchlorates, where our DFT code's match a calculation with all the electrons."}, "notes": ["A Bader charge is not an oxidation state: in a salt it's usually smaller, and in an alloy it also counts how the atoms share the space.", "Our own script averages the atoms' charges, and gives any maximum of the density on a bond between two like atoms of a non-metal or metalloid to those atoms.", "The remaining notes are on the crystal's structure and ground state.", "r²SCAN can choose the wrong magnetic order, or give one to a crystal that really has none."], "caution": "The crystal's structure or ground state is in some doubt; see the notes after the results.", "structure": {"cell": {"a": 8.859, "c": 6.85}, "sites": [["Na", "6c", 0.1472, 0.8528, 0], ["Na", "6c", 0.4696, 0.5304, 0.3273], ["Co", "2b", "1/3", "2/3", 0.7115], ["S", "2b", "1/3", "2/3", 0.0507], ["S", "6c", 0.1893, 0.8107, 0.6044]], "relaxed_in": "r²SCAN", "starting_structure": "a measured one from the Crystallography Open Database"}, "values": {"mean_charges_e": {"Na": 0.84, "Co": 0.84, "S": -1.47}, "mean_basin_volumes_Å3": {"Na": 9.9, "Co": 12.9, "S": 39.5}}, "ground_state": {"method": "r²SCAN", "program": "our DFT code", "energy_above_hull_meV_per_atom": 0, "magnetic_order": "antiferromagnetic"}, "notes_on_the_results": {"notes": ["The remaining notes are on the crystal's structure and ground state.", "Without a U, the gap in r²SCAN of a compound with moments on an open d shell can be several times too narrow."]}, "run_times": {"this_property": ["Our DFT code, r²SCAN single point with Bader charges (44 atoms, 108 k-points, spin-polarised): 3.2 min on 16 vCPUs (AMD EPYC)."]}}